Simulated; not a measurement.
{"formula": "CoAl2Br8", "space_group": "C2/m", "property": "effective masses", "method": {"name": "r²SCAN+U+rVV10 without spin–orbit coupling or phonons, as the bare bands' conductivity masses, averaged over each edge's carriers at 300 K", "program": "The DFT code and BoltzTraP2 26.3.1"}, "notes": ["A carrier's mass is the harmonic mean over directions.", "The distance to the next band is the least at one k-point, among the states within 0.1 eV of the edge.", "The moments are held in their order, which a real crystal may have lost at 300 K. Another order, even of nearly the same energy, can halve or double a heavy mass.", "Values are capped at 50 mₑ. A heavier mass is only rough, and the interpolation's noise can make it far too light.", "These masses can depend strongly on the U, and with the same U two codes differed by a quarter in one of our tests. Real carriers in such a crystal may hop as small polarons, which are left out.", "The remaining notes are on the crystal's structure and ground state.", "In our tests on five chlorides and bromides, the gap in r²SCAN with a U was up to 1.5 eV too narrow.", "r²SCAN+U+rVV10 can choose the wrong magnetic order, or give one to a crystal that really has none."], "caution": "Some of these results are doubtful; see the notes after them.", "values": {"electron_mass_mₑ": "over 50", "electron_masses_by_direction_mₑ": {"along b": "over 50", "at 20° from [10−1]": "over 50", "at 20° from [101]": "over 50"}, "electron_density_of_states_mass_mₑ": 21, "effective_density_of_conduction_states_at_300_K_per_cm3": 2.4e+21, "distance_to_the_next_conduction_band_of_its_spin_eV": 0.3, "hole_mass_mₑ": 5.9, "hole_masses_by_direction_mₑ": {"at 25° from c": 4.3, "along b": 5.3, "at 2° from [101]": 11}, "hole_density_of_states_mass_mₑ": 8.3, "effective_density_of_valence_states_at_300_K_per_cm3": 6e+20, "distance_to_the_next_valence_band_of_its_spin_eV": 0.0}, "structure": {"cell": {"a": 13.209, "b": 8.002, "c": 6.227, "beta": 92.47}, "sites": [["Co", "2a", 0, 0, 0], ["Al", "4i", 0.1748, 0, 0.623], ["Br", "4i", 0.1699, 0, 0.2492], ["Br", "4i", 0.3402, 0, 0.7312], ["Br", "8j", 0.0837, 0.2228, 0.7628]], "relaxed_in": "r²SCAN+U+rVV10 (U = 2.3 eV on Co)", "starting_structure": "a calculated one from the Alexandria database"}, "ground_state": {"method": "r²SCAN+U+rVV10", "program": "dft", "energy_above_hull_meV_per_atom": 8, "magnetic_order": "antiferromagnetic"}, "notes_on_the_results": {"notes": ["Electrons: 430 mₑ along b, 760 at 20° from [10−1] and 4600 at 20° from [101], with a harmonic mean of 770. Their density-of-states mass, with all bands and valleys, is 21.2 mₑ. At the edge's own wavevector, the next band of its spin lies 0.34 eV higher. Among the states within 0.1 eV of the edge, that vertical distance falls to about 0.30 eV.", "The magnetic cell is twice as large as the crystal's primitive cell. That folds the bands, so the next band can be the same one, brought from another wavevector.", "The remaining notes are on the crystal's structure and ground state.", "The crystal's relaxation moved far from the starting structure."], "on_the_method": {"known_error": "We have no test on magnets or on bands as narrow as its electrons' and holes', whose masses depend strongly on the functional and the U, and whose real carriers often hop as small polarons."}}, "run_times": {"this_property": ["r²SCAN+U+rVV10 single point with band energies, 6 runs (22 atoms, 72 k-points, spin-polarised): from 22 s (bands at 2 k-points) to 2.1 min (bands at 320 k-points) on 16 vCPUs (Intel Xeon), summing to 7.4 min.", "BoltzTraP2, band interpolation and Boltzmann transport (22 atoms, 28 bands, 485 irreducible k-points): 7 s on 4 vCPUs (Intel Xeon).", "Together these used 2.0 vCPU-hours."]}}